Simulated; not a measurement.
{"formula": "La2NiIr", "space_group": "P2_1/m", "property": "orbital make-up of the electronic states", "method": {"name": "r²SCAN, with Löwdin's projections of the states", "program": "our DFT code", "known_error": "In our tests on 61 crystals, our DFT code and VASP agreed within 0.05 eV on a centre and 1 point on a share nine times in ten, but another choice of orbitals often changes a share by 10 to 60% of itself, and typically moves a centre by 0.1 eV, or by 0.3 for an early metal's d and 0.7 for a metal's p."}, "notes": ["Our DFT code projects the states on free atoms' orbitals, made orthogonal by Löwdin's method, and our own script averages over energy, so counts and shares are approximate.", "A shell's centre is the mean energy of the middle 80% of its filled states, over all its element's atoms, and its marks are the means around their 10% and 90% points. Its count includes its share of the bonds, so a formally empty shell has one too.", "Energies are from the Fermi level, and states are counted down to −12 eV, or −17 for La 5d. A shell may have gaps between its marks, so its centre is a mean and needn't be a level. Weight in a distant band can pull a mark far out, and the centre too.", "Densities of states are of both spins, and are converged to about 5%, except beside narrow peaks and in dips. Those at the Fermi level are averaged over about 0.1 eV, so beside a steep edge they take in its tail.", "The rest of the states lies in shells that aren't named, such as most elements' outer s, or in no orbital, as between the atoms. Most metals' empty p shells aren't projected on, so their neighbours' counts and shares take in part of that weight.", "The d shell of La is wide enough to take in part of the neighbours' states, so its weight in the filled states and at the Fermi level can be too high.", "The f shell of La is empty in the free atom, so its count is mixed in from other states, and its weight in the filled states and at the Fermi level depends much on the projection.", "These states are calculated without spin–orbit coupling, which would split Ir 5d."], "structure": {"cell": {"a": 5.998, "b": 4.177, "c": 7.938, "beta": 109.44}, "sites": [["La", "2e", 0.225, 0.25, 0.4333], ["La", "2e", 0.2271, 0.25, 0.9309], ["Ni", "2e", 0.651, 0.25, 0.7897], ["Ir", "2e", 0.6598, 0.25, 0.2872]], "relaxed_in": "r²SCAN", "starting_structure": "a calculated one from the Open Quantum Materials Database"}, "values": {"filled_shells": {"La 5d": {"electrons_per_atom": 2.2, "centre_eV": -2.36, "lower_mark_eV": -4.1, "upper_mark_eV": -0.6}, "La 4f": {"electrons_per_atom": 0.2, "centre_eV": -1.83, "lower_mark_eV": -3.3, "upper_mark_eV": -0.5}, "Ni 3d": {"electrons_per_atom": 8.9, "centre_eV": -1.57, "lower_mark_eV": -2.8, "upper_mark_eV": -1.0}, "Ir 5d": {"electrons_per_atom": 8.0, "centre_eV": -2.58, "lower_mark_eV": -3.5, "upper_mark_eV": -1.2}}, "states_at_the_fermi_level_per_eV_per_atom": 0.55, "mean_states_per_eV_per_atom_in_ranges_from_the_fermi_level": {"−1.5 to 0 eV": 1.37, "−0.3 to 0 eV": 0.52, "0 to 0.3 eV": 0.67, "0 to 1.5 eV": 0.94}, "shares_at_the_fermi_level_percent": {"La 5d": 53, "Ni 3d": 12, "Ir 5d": 9, "La 4f": 6, "the rest": 21}, "states_at_the_fermi_level_per_eV_per_atom_of_its_element": {"La 5d": 0.58, "La 4f": 0.061, "Ni 3d": 0.26, "Ir 5d": 0.19}}, "ground_state": {"method": "r²SCAN", "program": "our DFT code", "energy_above_hull_meV_per_atom": 12, "magnetic_order": "none"}, "notes_on_the_results": {"notes": ["Within 1.5 eV of the Fermi level the density of states, per eV and atom and averaged over about 0.1 eV, is highest (3.26) at −1.40 eV. It stays above half of that from −1.78 to −0.93 eV, which reaches beyond those 1.5 eV. Within 1.5 eV of the Fermi level it is lowest (0.28) at −0.60 eV."]}, "run_times": {"this_property": ["Our DFT code, r²SCAN single point with density of states (8 atoms, 315 k-points, 1,728-point k-mesh for the density of states): 47 s on 16 vCPUs (AMD EPYC)."]}}